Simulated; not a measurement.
{"formula": "YInS2", "space_group": "R3m", "property": "second-order optical susceptibility", "method": {"name": "r²SCAN perturbation theory to third order, for the electrons at low frequency with the ions held, on the structure from r²SCAN+rVV10", "program": "The DFT code, with our own scripts for the figures over directions", "known_error": "In our tests on CdTe, ZnGeP₂, GaAs and ZnO, whose gaps in r²SCAN are under 1.5 eV, the largest entries were 1.2, 1.2, 1.35 and 3.2 times those measured with infrared light (ZnO's by Zu et al., arXiv:2304.14532), and a smaller entry was far rougher."}, "notes": ["The response has local fields but no excitons, and keeps r²SCAN's own gap, which is about 1.1 eV on its k-mesh, though a mesh can miss the band edges.", "d is half of χ⁽²⁾, in Voigt's notation with x along a and z along c. Symmetry, and Kleinman's at low frequency, gives the entries that aren't listed, and all change sign in the inverted crystal.", "A powder's d is Kurtz and Perry's root mean square over orientations, which ignores phase matching. The largest d is a size, without its sign."], "caution": "The crystal's structure or ground state is in some doubt; see the notes after the results.", "values": {"powder_d_pm_per_V": 18.1, "largest_d_with_pump_and_harmonic_polarised_alike_pm_per_V": 26.1, "light_polarised_for_that_d": "at θ = 74° from z and φ = −30° from x", "d_pm_per_V": {"d22": 22.0, "d33": -17.6, "d31": 9.14}, "refractive_indices_for_light_polarised": {"across c": 2.764, "along c": 2.942}, "miller_ratio_pm_per_V": 0.053}, "structure": {"cell": {"a": 3.946, "c": 22.658}, "sites": [["Y", "3a", 0, 0, 0], ["In", "3a", 0, 0, 0.1708], ["S", "3a", 0, 0, 0.3986], ["S", "3a", 0, 0, 0.5976]], "relaxed_in": "r²SCAN+rVV10", "starting_structure": "a calculated one from the Alexandria database"}, "ground_state": {"method": "r²SCAN+rVV10", "program": "dft", "energy_above_hull_meV_per_atom": 84, "magnetic_order": "none"}, "notes_on_the_results": {"notes": ["Miller's ratio is the powder's d over the cube of the mean linear susceptibility. The run bounds its own numerical error at 0.09 pm/V in an entry of d.", "The remaining notes are on the crystal's structure and ground state.", "Another structure of this formula, one built by analogy with a form of TlYS₂, in space group R-3m, lies 19 meV per atom below the crystal.", "At its size, the gap in r²SCAN+rVV10 is typically 20 to 40% too narrow, by our tests, and can be under half the real one."]}, "run_times": {"this_property": ["r²SCAN DFPT Raman tensors and χ⁽²⁾ with their ground state (4 atoms, 6×6×6 k-mesh, 9×9×9 k-mesh for the density and further k-points of its own for the field's response): 42 s on 16 vCPUs (Intel Xeon)."]}}